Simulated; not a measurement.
{"formula": "Ti5Nb5P6", "space_group": "Amm2", "property": "Bader charges", "method": {"name": "r²SCAN, with Bader's analysis of the density", "program": "our DFT code", "known_error": "In our tests on over 100 crystals, our DFT code's and VASP's mean charges of an element differed by 0.01 e in the median, and by about 0.3 e at most, in perchlorates, where our DFT code's match a calculation with all the electrons."}, "notes": ["Sites are numbered by element in the order of the structure's list, and are given only where an element's atoms differ by 0.05 e or more.", "A Bader charge is not an oxidation state: in a salt it's usually smaller, and in an alloy it also counts how the atoms share the space.", "Our own script averages the atoms' charges, and gives any maximum of the density on a bond between two like atoms of a non-metal or metalloid to those atoms.", "Electrons between the atoms, as in an electride, count as an atom's unless the density has a maximum there."], "structure": {"cell": {"a": 5.098, "b": 12.673, "c": 7.303}, "sites": [["Ti", "2a", 0, 0, 0], ["Ti", "8f", 0.2494, 0.1668, 0.2482], ["Nb", "2b", 0.5, 0, 0.4925], ["Nb", "4d", 0, 0.1276, 0.6205], ["Nb", "4e", 0.5, 0.1274, 0.8764], ["P", "2a", 0, 0, 0.3539], ["P", "2b", 0.5, 0, 0.1392], ["P", "4d", 0, 0.1935, 0.9448], ["P", "4e", 0.5, 0.1962, 0.552]], "relaxed_in": "r²SCAN", "starting_structure": "a calculated one from the Alexandria database"}, "values": {"mean_charges_e": {"Ti": 1.19, "Nb": 0.88, "P": -1.72}, "charges_of_unlike_sites_e": {"Ti1": 1.26, "Ti2": 1.17, "P1": -1.73, "P2": -1.73, "P3": -1.75, "P4": -1.69}, "mean_basin_volumes_Å3": {"Ti": 9.9, "Nb": 15.4, "P": 18.2}}, "ground_state": {"method": "r²SCAN", "program": "our DFT code", "energy_above_hull_meV_per_atom": 59, "magnetic_order": "none"}, "run_times": {"this_property": ["Our DFT code, r²SCAN single point with Bader charges (16 atoms, 384 k-points): 20 s on 16 vCPUs (AMD EPYC)."]}}